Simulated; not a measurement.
{"formula": "Ba2InGaO5", "space_group": "Imma", "property": "quasiparticle band gap", "method": {"name": "G₀W₀ from r²SCAN, without phonons or spin–orbit coupling, but for the values that name the coupling", "program": "dft", "known_error": "In our tests on 25 oxides such as SnO₂, CaO and LaAlO₃, G₀W₀ from r²SCAN missed 12 measured band gaps by 0.4 eV on average, either way, and lay 0.3 above 13 edges of absorption."}, "notes": ["For the gap with spin–orbit coupling, each band edge is moved as the coupling moves it in r²SCAN.", "Excitons absorb light below this gap: by some tens of meV in a covalent semiconductor, by up to several tenths of an eV in an oxide, and by 1 to 4 eV where molecular ions or separate groups, such as NO₂⁻ or VO₄³⁻, hold them.", "The DFT code gives the quasiparticle levels, and our own scripts extrapolate them in plane waves and k-points and interpolate them onto a denser mesh of k-points.", "Coordinates of k are in the reciprocal axes of the conventional cell."], "caution": "Some of these results are doubtful; see the notes after them.", "values": {"band_gap_eV": 3.38, "gap_type": "direct, or nearly so", "valence_top_at": "Γ", "conduction_bottom_at": "Γ", "least_direct_gap_eV": 3.38, "numerical_error_eV": 0.09, "quasiparticle_weight_at_valence_top": 0.78, "quasiparticle_weight_at_conduction_bottom": 0.84, "gap_between_the_same_states_in_r²SCAN_eV": 2.1, "gap_between_the_same_states_with_bare_exchange_eV": 10.3, "band_gap_with_spin_orbit_eV": 3.38, "least_direct_gap_with_spin_orbit_eV": 3.38}, "structure": {"cell": {"a": 5.939, "b": 15.535, "c": 6.136}, "sites": [["Ba", "8h", 0, 0.1191, 0.5057], ["In", "4a", 0, 0, 0], ["Ga", "4e", 0, 0.25, 0.0651], ["O", "4c", 0.25, 0.25, 0.25], ["O", "8g", 0.25, 0.0113, 0.25], ["O", "8h", 0, 0.1459, 0.9296]], "relaxed_in": "r²SCAN", "starting_structure": "a calculated one from the Materials Project"}, "ground_state": {"method": "r²SCAN", "program": "dft", "energy_above_hull_meV_per_atom": 0, "band_gap_eV": 2.11, "magnetic_order": "none"}, "notes_on_the_results": {"notes": ["Other k-points, in another valley or along a flat band, lie so near an edge in energy that whether the gap is direct is too close to tell. Taken at face value, the valence band is about as high at the zone-boundary point k = (0, 1, 0) as at Γ.", "On 27 k-points, with the screening and the empty bands cut off at 100 eV, G₀W₀'s gap is an unconverged 2.89 eV. Extrapolating the mesh, from 9 and 27 points, changes that by 0.00 eV. Extrapolating the basis, by runs with harder PAW files and cutoffs of up to 260 eV on a coarser mesh, and by a remainder that is fitted to higher cutoffs in small cells, changes it by +0.49 eV. An edge lies between the mesh's points, where the correction is interpolated. The numerical error is about ±0.09 eV, mostly from the basis.", "Spin–orbit coupling changes r²SCAN's gap by under 0.02 eV.", "The remaining notes are on the crystal's structure and ground state.", "The crystal's relaxation began in space group Ima2 with 18 atoms in the primitive cell, and ended within 0.03 Å of the higher symmetry of space group Imma."]}, "run_times": {"this_property": ["G₀W₀@r²SCAN quasiparticle energies with their ground state, 3 runs (18 atoms): from 18 s (4 k-points, 719 bands, 100 eV screening cutoff) to 61 s (4 k-points, 784 bands, 105 eV screening cutoff) on 4 vCPUs (AMD EPYC), summing to 2.1 min.", "G₀W₀@r²SCAN quasiparticle energies with their ground state, 3 runs (18 atoms): from 34 s (4 k-points, 1,454 bands, 165 eV screening cutoff) to 68 s (4 k-points, 2,786 bands, 260 eV screening cutoff) on 16 vCPUs (AMD EPYC), summing to 2.3 min.", "r²SCAN single point with band energies (18 atoms, 32 k-points, bands at 7 k-points): 19 s on 4 vCPUs (AMD EPYC).", "r²SCAN+SOC single point with band energies (18 atoms, 32 k-points, with a search for the band edges over many further k-points): 40 s on 16 vCPUs (AMD EPYC).", "Together these used 57 vCPU-minutes."]}}